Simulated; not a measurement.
{"formula": "SrRh2Ga2", "space_group": "Fddd", "property": "Seebeck coefficient against doping and temperature", "of": {"carriers": "electrons"}, "method": {"name": "Boltzmann equation at a constant relaxation time, on HSE06's bands with spin–orbit coupling, as our own script fitted them to its levels and r²SCAN's", "program": "The DFT code and BoltzTraP2 26.3.1", "known_error": "In our tests on five undoped semimetals at 300 K, it had the wrong sign in two, and missed the measured coefficients by 8 to 79 μV/K, while it gave another, Fe₂VAl, a false gap of about 1 eV. In later tests with the DFT code on ScAs and WSi₂, whose bands overlap by over 1 eV, it had the right signs, and missed their small coefficients by up to 7 μV/K. In our tests on 16 doped crystals with gaps under 1 eV in r²SCAN, it missed 66 measured coefficients by 20 μV/K in the median, and nine in ten by under 70."}, "notes": ["BoltzTraP2 interpolated the bands from 825 k-points that symmetry leaves distinct, and misses further points near the edges by about 4 meV.", "In an intermetallic compound of a transition metal, HSE06 can make the gap far too wide.", "Each mass is that of one parabolic band with as many electrons and the same conductivity or Seebeck coefficient. Those are of the electrons alone, and count the undoped crystal's own among them.", "The values without an axis are for grains of all orientations side by side.", "While one sign of carrier conducts, the coefficient depends on how the relaxation time changes with energy, and not on its length. The second set of values has scattering in proportion to the density of states, which in doped crystals missed measurements by more, nearly always falling short, and sometimes had the wrong sign.", "The highest power factor is sought among the dopings of 10¹⁷ to 10²¹ per cm³ that give the coefficient the carriers' own sign, and leave the Fermi level within 0.5 eV of the gap.", "Doping only moves the Fermi level in the static crystal's bands, which is crude at 10²¹ per cm³. Phonon drag and polarons are left out, and whether the crystal can be so doped or so heated isn't calculated."], "caution": "Some of these results are doubtful; see the notes after them.", "values": {"net_doping_per_cm3": [1e+18, 1e+19, 1e+20, 1e+21], "seebeck_coefficient_microvolt_per_K": {"300 K": [-126, -271, -178, -83], "600 K": [-76, -117, -244, -127], "900 K": [-48, -59, -145, -150]}, "seebeck_coefficient_with_scattering_by_density_of_states_microvolt_per_K": {"300 K": [87, -22, -57, -25], "600 K": [73, 74, 14, -47], "900 K": [41, 41, 36, -45]}, "seebeck_coefficient_by_axis_microvolt_per_K": {"a": {"300 K": [-66, -229, -179, -114], "600 K": [82, 32, -234, -171], "900 K": [77, 66, -50, -190]}, "b": {"300 K": [-120, -270, -164, -64], "600 K": [-45, -84, -216, -108], "900 K": [-7, -17, -103, -130]}, "c": {"300 K": [-139, -279, -183, -84], "600 K": [-133, -169, -256, -125], "900 K": [-110, -119, -185, -147]}}, "conductivity_over_relaxation_time_1e18_per_ohm_m_s": {"300 K": [1.2, 2.2, 16, 100], "600 K": [6.1, 6.3, 13, 91], "900 K": [17, 17, 19, 81]}, "conductivity_over_relaxation_time_by_axis_1e18_per_ohm_m_s": {"a": {"300 K": [0.42, 0.67, 4.1, 32], "600 K": [3.0, 2.9, 4.4, 34], "900 K": [10, 10, 9.7, 35]}, "b": {"300 K": [0.97, 1.7, 13, 63], "600 K": [4.6, 4.7, 9.2, 54], "900 K": [12, 12, 13, 46]}, "c": {"300 K": [2.3, 4.2, 31, 210], "600 K": [11, 11, 26, 190], "900 K": [28, 29, 36, 160]}}, "undoped_seebeck_coefficient_microvolt_per_K": {"300 K": -89, "600 K": -71, "900 K": -47}, "undoped_seebeck_coefficient_with_scattering_by_density_of_states_microvolt_per_K": {"300 K": 101, "600 K": 73, "900 K": 41}, "undoped_seebeck_coefficient_by_axis_microvolt_per_K": {"a": {"300 K": -32, "600 K": 87, "900 K": 78}, "b": {"300 K": -82, "600 K": -41, "900 K": -5}, "c": {"300 K": -103, "600 K": -128, "900 K": -109}}, "undoped_conductivity_over_relaxation_time_1e18_per_ohm_m_s": {"300 K": 1.2, "600 K": 6.1, "900 K": 17}, "undoped_conductivity_over_relaxation_time_by_axis_1e18_per_ohm_m_s": {"a": {"300 K": 0.42, "600 K": 3.0, "900 K": 10}, "b": {"300 K": 0.94, "600 K": 4.6, "900 K": 12}, "c": {"300 K": 2.3, "600 K": 11, "900 K": 28}}, "undoped_carriers_of_each_sign_per_cm3": {"300 K": 3.2e+18, "600 K": 2.4e+19, "900 K": 9.3e+19}, "fermi_level_above_the_conduction_band_bottom_eV": {"300 K": [-0.03, -0.01, 0.07, 0.18], "600 K": [-0.08, -0.07, 0.0, 0.15], "900 K": [-0.09, -0.09, -0.05, 0.12]}, "conductivity_mass_in_electron_masses": {"300 K": [0.15, 0.16, 0.18, 0.27], "600 K": [0.23, 0.23, 0.24, 0.31], "900 K": [0.3, 0.3, 0.31, 0.36]}, "seebeck_mass_in_electron_masses": {"300 K": [1.4, 1.4, 1.7, 2.9], "600 K": [2.1, 2.1, 2.2, 2.4], "900 K": [2.2, 2.2, 2.2, 2.1]}, "highest_power_factor_over_relaxation_time_1e10_W_per_m_K2_s": {"300 K": 75, "600 K": 150, "900 K": 180}, "doping_at_that_power_factor_per_cm3": {"300 K": 7e+20, "600 K": 7e+20, "900 K": 9e+20}, "seebeck_coefficient_at_that_power_factor_microvolt_per_K": {"300 K": -101, "600 K": -153, "900 K": -155}, "gap_of_these_bands_eV": 0.05}, "structure": {"origin_choice": 2, "cell": {"a": 5.785, "b": 10.507, "c": 13.393}, "sites": [["Sr", "8a", 0.125, 0.125, 0.125], ["Rh", "16g", 0.125, 0.125, 0.5082], ["Ga", "16f", 0.125, 0.4448, 0.125]], "relaxed_in": "r²SCAN", "starting_structure": "a calculated one from the Materials Project"}, "ground_state": {"method": "r²SCAN", "program": "dft", "energy_above_hull_meV_per_atom": 0, "magnetic_order": "none"}, "notes_on_the_results": {"notes": ["The bands are r²SCAN's, corrected by a fit to HSE06's own levels at 50 k-points. Near the edges the fit misses a point that is left out of it by about 13 meV, on average.", "The bands have a gap of 0.05 eV, against a gap of 0.02 eV in r²SCAN with spin–orbit coupling. A narrow gap or an overlap can change much with the method, and these results with it. HSE06 was made self-consistent on a thin k-mesh, which can widen a narrow gap by about 0.05 eV.", "Within 0.3 eV of their bottom, the conduction bands have minima at a point near k = (0.11, 0.04, 0.01) (2 valleys) and at the zone-boundary point k = (0.5, 0.5, 0.5) (4 valleys, 0.03 eV higher). Here k is in the reciprocal axes of the conventional cell. Valleys with a barrier of under 15 meV between them count as one.", "If the real crystal has a gap, even HSE06 may leave it too narrow or closed, since the structure was relaxed without one, which can move the bonds that set it.", "The undoped crystal's own electrons and holes change the coefficient by 10 μV/K or more up to 10¹⁹ per cm³ at 300 K, up to 10²⁰ at 600 K and up to 10²⁰ at 900 K, and the second set's often at heavier doping and lower temperature too. Those values hang on the gap, and on giving electrons and holes the same relaxation time.", "The undoped values hang on the gap, and the coefficient above all on the assumption that electrons and holes have the same relaxation time. At 300, 600 and 900 K the two sets disagree even in its sign, so the bands alone don't settle it.", "The remaining notes are on the crystal's structure and ground state.", "The ground state's bands, in r²SCAN, touch or overlap only slightly, and that functional can close a real gap."]}, "run_times": {"this_property": ["r²SCAN+SOC single point with band energies, 14 runs (10 atoms, 5×5×5 k-mesh): from 13 s (bands at 4 k-points) to 39 s (bands at 91 k-points) on 16 vCPUs (AMD EPYC), summing to 6.6 min.", "Gaussian-process model of a hybrid's correction to the bands, 4 runs: 2 s each on 4 vCPUs (AMD EPYC), summing to 8 s.", "HSE06+SOC single point with band energies, 4 runs (10 atoms, 3×3×3 k-mesh, light settings): from 1.9 min to 3.0 min (both of those: bands at 12 k-points) on 16 vCPUs, summing to 9.4 min.", "BoltzTraP2, band interpolation and Boltzmann transport (10 atoms, 7 bands, 825 irreducible k-points): 28 s on 4 vCPUs (AMD EPYC).", "BoltzTraP2, band interpolation and search for valleys (10 atoms, 7 bands, 825 irreducible k-points): 26 s on 4 vCPUs (AMD EPYC).", "Together these used 4.4 vCPU-hours."]}}